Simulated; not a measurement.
{"formula": "Cu2Mn2O7", "space_group": "Fdd2", "property": "electric field gradients and quadrupole couplings", "method": {"name": "r²SCAN+U (U = 3 eV on Cu and 1.7 eV on Mn)", "program": "dft", "known_error": "In our tests on 74 crystals, none a known magnet or with a U, 83 quadrupole couplings lay typically 10% from the measured ones, but small ones can be far off, and in four salts with nearly degenerate d orbitals Fe's Mössbauer splittings were mostly 1.6 to 3 times too large."}, "notes": ["The gradients are for atoms at rest. Vzz is the tensor's principal value of largest size. A coupling is the size of eQVzz/h, for the isotope's tabulated quadrupole moment Q (Stone, IAEA, INDC(NDS)-0833, 2021). A site's number counts its element's sites in the structure's order.", "The gradients are those of the magnetic state, whose order, uneven filling of the orbitals or slight distortion can give a site a gradient or an asymmetry that the structure's symmetry forbids. Where it makes a site's atoms differ, the largest is given. An NQR line leaves out the hyperfine field of that order, which would split it.", "The remaining notes are on the crystal's structure and ground state.", "A non-collinear magnetic order, of which none was calculated, may be lower.", "In our tests on ten oxides and oxychlorides of divalent Cu, the gap in r²SCAN with a U missed measured ones by 0.4 eV on average, and was from 1.0 too narrow to 0.4 too wide.", "r²SCAN+U can choose the wrong magnetic order, or give one to a crystal that really has none.", "Where Cu is beyond divalent, the gap and the moments can be false: r²SCAN with a U gave both to LaCuO₃, whose films are paramagnetic metals (Wang et al., arXiv:2504.07369, 2025)."], "caution": "Some of these results are doubtful; see the notes after them.", "structure": {"cell": {"a": 7.986, "b": 20.186, "c": 6.444}, "sites": [["Cu", "16b", 0.0953, 0.0805, 0], ["Mn", "16b", 0.1004, 0.3027, 0.7388], ["O", "8a", 0, 0, 0.3797], ["O", "16b", 0.0692, 0.2424, 0.2692], ["O", "16b", 0.0893, 0.3554, 0.5285], ["O", "16b", 0.0664, 0.0861, 0.7019]], "relaxed_in": "r²SCAN+U (U = 3 eV on Cu and 1.7 eV on Mn)", "starting_structure": "a guess, made by putting other elements into another crystal's structure, and relaxing or resizing it with learned potentials"}, "values": {"sites": {"Cu": {"Vzz_1e21_V_per_m2": -14.7, "asymmetry": 0.04, "Vzz_axis": "at 72° to its shortest bond (to O)", "isotope": "63Cu", "quadrupole_coupling_size_MHz": 78.3, "highest_NQR_line_MHz": 39.2}, "Mn": {"Vzz_1e21_V_per_m2": -2.45, "asymmetry": 0.35, "isotope": "55Mn", "quadrupole_coupling_size_MHz": 19.6, "highest_NQR_line_MHz": 5.74}, "O1": {"Vzz_1e21_V_per_m2": 9.41, "asymmetry": 0.93, "isotope": "17O", "quadrupole_coupling_size_MHz": 5.82, "highest_NQR_line_MHz": 1.56}, "O2": {"Vzz_1e21_V_per_m2": 6.51, "asymmetry": 0.12, "isotope": "17O", "quadrupole_coupling_size_MHz": 4.03, "highest_NQR_line_MHz": 1.21}, "O3": {"Vzz_1e21_V_per_m2": 6.52, "asymmetry": 0.88, "isotope": "17O", "quadrupole_coupling_size_MHz": 4.03, "highest_NQR_line_MHz": 1.09}, "O4": {"Vzz_1e21_V_per_m2": 7.61, "asymmetry": 0.77, "isotope": "17O", "quadrupole_coupling_size_MHz": 4.71, "highest_NQR_line_MHz": 1.29}}}, "ground_state": {"method": "r²SCAN+U", "program": "dft", "energy_above_hull_meV_per_atom": 228, "magnetic_order": "ferrimagnetic"}, "notes_on_the_results": {"notes": ["Among the atoms of Cu, Vzz lies along 4 different directions.", "By Löwdin's projections, Cu's d orbitals hold 9.26 electrons, and dxy + dx²−y² − (dxz + dyz)/2 − dz² is −0.61, with z along the axis of Vzz. These counts move charge from anions to cations, so they compare only between sites with like neighbours, and to about 0.03 electron. A positive imbalance makes Vzz more positive, but uneven p orbitals, which aren't counted, often outweigh it.", "Where the asymmetry is near 1, Vzz's sign and axis say little.", "The remaining notes are on the crystal's structure and ground state.", "The electrons with a U may settle in several states, and this is the lowest that a search found in this cell."]}, "run_times": {"this_property": ["r²SCAN+U single point with electric field gradients (22 atoms, 144 k-points, spin-polarised): 65 s on 16 vCPUs (AMD EPYC).", "r²SCAN+U single point (22 atoms, 144 k-points, spin-polarised): 81 s on 16 vCPUs (AMD EPYC).", "Together these used 39 vCPU-minutes."]}}